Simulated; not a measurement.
{"formula": "Rb3K2TlBr6", "space_group": "C2/m", "property": "electric field gradients and quadrupole couplings", "method": {"name": "r²SCAN+rVV10", "program": "dft", "known_error": "In our tests on 74 crystals, 83 quadrupole couplings of various elements lay typically 10% from the measured ones, and within 25% four times in five, though small ones can be far off."}, "notes": ["The gradients are for atoms at rest. Vzz is the tensor's principal value of largest size. A coupling is the size of eQVzz/h, for the isotope's tabulated quadrupole moment Q (Stone, IAEA, INDC(NDS)-0833, 2021). A site's number counts its element's sites in the structure's order.", "Spin–orbit coupling is left out, which can move the gradients at and beside Tl. In our tests it moved some heavy elements' by next to nothing, and Bi's in Bi₂Se₃ by over half.", "We haven't compared a gradient at Tl with measurement, so the known error doesn't cover it.", "The remaining notes are on the crystal's structure and ground state.", "Without spin–orbit coupling, the gap in r²SCAN+rVV10 of a halide of Tl or Pb is typically about 10% too narrow.", "With spin–orbit coupling a gap in r²SCAN+rVV10 is usually too narrow, so it needn't be nearer the real one than the gap without."], "structure": {"cell": {"a": 20.643, "b": 4.736, "c": 9.49, "beta": 103.11}, "sites": [["Rb", "2a", 0, 0, 0], ["Rb", "4i", 0.3349, 0, 0.6655], ["K", "4i", 0.3327, 0, 0.1654], ["Tl", "2c", 0, 0, 0.5], ["Br", "4i", 0.1656, 0, 0.5928], ["Br", "4i", 0.1692, 0, 0.0774], ["Br", "4i", 0.496, 0, 0.2527]], "relaxed_in": "r²SCAN+rVV10", "starting_structure": "a calculated one from the Alexandria database"}, "values": {"sites": {"Rb1": {"Vzz_1e21_V_per_m2": -0.83, "asymmetry": 0.17, "isotope": "87Rb", "quadrupole_coupling_size_MHz": 2.67, "highest_NQR_line_MHz": 1.34}, "Rb2": {"Vzz_1e21_V_per_m2": -0.73, "asymmetry": 0.21, "isotope": "87Rb", "quadrupole_coupling_size_MHz": 2.35, "highest_NQR_line_MHz": 1.18}, "K": {"Vzz_1e21_V_per_m2": 0.28, "asymmetry": 0.02, "isotope": "39K", "quadrupole_coupling_size_MHz": 0.408, "highest_NQR_line_MHz": 0.204}, "Tl": {"Vzz_1e21_V_per_m2": 1.35, "asymmetry": 0.54}, "Br1": {"Vzz_1e21_V_per_m2": 2.29, "asymmetry": 0.05, "Vzz_axis": "along its bonds to Rb and Tl", "isotope": "79Br", "quadrupole_coupling_size_MHz": 17.1, "highest_NQR_line_MHz": 8.55}, "Br2": {"Vzz_1e21_V_per_m2": -0.12, "asymmetry": 0.03, "Vzz_axis": "at 16° to its shortest bond (to K)", "isotope": "79Br", "quadrupole_coupling_size_MHz": 0.894, "highest_NQR_line_MHz": 0.447}, "Br3": {"Vzz_1e21_V_per_m2": -2.13, "asymmetry": 0.16, "Vzz_axis": "along its bonds to K and Rb", "isotope": "79Br", "quadrupole_coupling_size_MHz": 15.9, "highest_NQR_line_MHz": 8.0}}}, "ground_state": {"method": "r²SCAN+rVV10", "program": "dft", "energy_above_hull_meV_per_atom": 10, "magnetic_order": "none"}, "notes_on_the_results": {"notes": ["By Löwdin's projections, Br1's p orbital along the axis of Vzz holds 1.87 electrons, and the two across it 1.93 each on average; Br2's p orbital along the axis of Vzz holds 1.93 electrons, and the two across it 1.93 each on average; Br3's p orbital along the axis of Vzz holds 1.92 electrons, and the two across it 1.86 each on average. These counts move charge from anions to cations, so they compare only between sites with like neighbours, and to about 0.03 electron. In our tests an imbalance of under 0.2 electron followed the gradient poorly."]}, "run_times": {"this_property": ["r²SCAN+rVV10 single point with electric field gradients (12 atoms, 96 k-points): 17 s on 16 vCPUs (Intel Xeon).", "r²SCAN+rVV10 single point (12 atoms, 96 k-points): 21 s on 16 vCPUs (Intel Xeon).", "Together these used 10 vCPU-minutes."]}}